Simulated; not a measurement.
{"formula": "Sc5MgPd4", "space_group": "P4/mmm", "property": "plasma frequency and Fermi velocity", "method": {"name": "r²SCAN", "program": "The DFT code and BoltzTraP2 26.3.1", "known_error": "In our tests on 28 metals, its plasma frequencies missed the measured ones by 13% in the median and were mostly too high, most of all in the magnets Fe and FeSn, at 1.7 and 2.6 times the measured."}, "notes": ["BoltzTraP2 interpolated the bands from 720 irreducible k-points. The sums over the Fermi surface are at 300 K, without spin–orbit coupling. The plasma frequency is Drude's, unscreened. All electrons are taken to have one mean free path λ, which isn't calculated. Correlations that make electrons heavier are left out."], "values": {"plasma_frequency_eV": 5.27, "rms_fermi_velocity_1e5_m_per_s": 5.52, "resistivity_times_mean_free_path_1e-16_ohm_m2": 10.2, "lowest_plasma_frequency_eV": 4.52, "highest_plasma_frequency_eV": 5.61, "resistivity_times_mean_free_path_along_best_axis_1e-16_ohm_m2": 9.48, "resistivity_times_mean_free_path_along_worst_axis_1e-16_ohm_m2": 12.1}, "structure": {"cell": {"a": 3.309, "c": 17.397}, "sites": [["Sc", "1a", 0, 0, 0], ["Sc", "2g", 0, 0, 0.1886], ["Sc", "2g", 0, 0, 0.3747], ["Mg", "1d", 0.5, 0.5, 0.5], ["Pd", "2h", 0.5, 0.5, 0.0952], ["Pd", "2h", 0.5, 0.5, 0.286]], "relaxed_in": "r²SCAN", "starting_structure": "a calculated one from the Alexandria database"}, "ground_state": {"method": "r²SCAN", "program": "dft", "energy_above_hull_meV_per_atom": 19, "magnetic_order": "none"}, "notes_on_the_results": {"notes": ["The plasma frequency is 5.61 eV in the ab plane and 4.52 along c, with a root mean square of 5.27. On their own k-mesh, these sums have 0.66 states per eV and atom at the Fermi level.", "The resistivity times λ is 9.48 × 10⁻¹⁶ Ω m² in the ab plane and 12.1 along c, with a harmonic mean of 10.2."]}, "run_times": {"this_property": ["r²SCAN single point with band energies (10 atoms, 288 k-points, bands at 56 k-points): 23 s on 4 vCPUs (AMD EPYC).", "r²SCAN single point with band energies, 6 runs (10 atoms, 288 k-points): from 13 s (bands at 304 k-points) to 32 s (bands at 320 k-points) on 16 vCPUs (AMD EPYC), summing to 2.0 min.", "BoltzTraP2, band interpolation and Boltzmann transport, 4 runs (10 atoms, 10 bands): from 7 s (56 irreducible k-points) to 10 s (720 irreducible k-points) on 4 vCPUs (AMD EPYC), summing to 34 s.", "Together these used 36 vCPU-minutes."]}}